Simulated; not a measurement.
{"fragment": "Ti(CH3CH(CH2)CH3)(N(CH3)2)2Cl", "formula": "TiC8H21N2Cl", "abbreviations": {"CH3CH(CH2)CH3": "isobutyl, C4H9"}, "face": "γ-TiAl(110)", "about": "Part of a network of reactions for the thermal atomic layer deposition of TiAl on itself. The slab was cut from the crystal at rev-vdW-DF2's lattice (a = 2.808, c = 4.064 Å), and is 8.4 Å thick, with its lowest 57% of atoms held and Al outermost. Its indices are those of the usual four-atom cell, whose a is √2 times that one. In rev-vdW-DF2 it had the lowest surface energy, by only 1 to 3%, of 8 endings of 5 low-index faces that aren't polar, each in its smallest cell, at chemical potentials midway between those of the film's equilibria with its two neighbouring solids. In rev-vdW-DF2's tests of this slab with Cl, CO and an adatom, a finer k-mesh than the energies' moved an energy of adsorption by up to 0.02 eV (1.3%), a wider cell (where the site was the same) by 0.02 eV (1.4%), and more held layers by 0.09 eV (6.0%), where the percentages are of those energies' mean size. The film is taken to be this form of the crystal, though it may grow in another, or be amorphous. The clean slab has no moment in rev-vdW-DF2, but r²SCAN+rVV10 has a magnetic state that is 5 meV an atom lower, which isn't used.", "method": "Plane-wave PAW DFT. rev-vdW-DF2 made the structures and vibrations, from starts that learned potentials proposed, and r²SCAN+rVV10, optB88-vdW and RPBE are single points on those structures. optB88-vdW is close kin to rev-vdW-DF2, so their agreement shows little, and RPBE has no dispersion, so it binds large fragments too weakly. A star marks what is adsorbed. Each fragment is alone in its cell on a clean face, where a film that grows is crowded and rough. Energies are electronic, with no zero-point energy unless they say so. The slab is Al64Ti48, with its lowest 64 atoms held, in a cell of 1.83 nm² by 27.5 Å, with a dipole correction. Its k-mesh is 2×2 shifted for structures and 2×2 shifted for energies, which are extrapolated from a Gaussian smearing of 0.2 eV. Each energy had a search for lower electronic states. rev-vdW-DF2's also tested for a magnet, and the other methods have spin only where it found one. Free molecules and solids were relaxed in rev-vdW-DF2 too, in cells and meshes of their own, and each method has one cutoff for them and the slab. Atoms count as bonded within 1.22 times the sum of their covalent radii plus 0.1 Å, and hollows of different stacking aren't told apart. Wavenumbers are with the slab held still, so by the reduced mass the stretch of a bond to one of its atoms is too low, by up to about half where that atom is much the lighter.", "search": "The learned potential PET-MAD relaxed 112 starts, which were made by docking it at random sites. It then tried 96 changes to the lowest. Another learned potential relaxed 144 more starts. DFT relaxed 4 of the proposed structures.", "known_errors": ["Against 9 binding energies of H, O and small molecules on Ru, Rh and Ir, derived from measurements, the mean absolute error was 0.33 eV (29% of the mean size) in rev-vdW-DF2, 0.49 (43%) in r²SCAN+rVV10, 0.33 (29%) in optB88-vdW and 0.29 (25%) in RPBE. In rev-vdW-DF2, all of them were too strong. RPBE's error is mostly that of NH₃ and two alkanes, which it binds too weakly or not at all. In rev-vdW-DF2, 7 differences between them of over 0.2 eV (0.61 on average) were 25% off, and 100% had the right sign. So rev-vdW-DF2 missed our pass mark (0.2 eV and 25%, with differences under 50% off and 85% right in sign). Trends between faces are barely tested. No measured case had a halogen, a precursor or a large ligand, or was on Mo or a compound.", "In all 26 whole reactions that were checked against tabulated enthalpies (of metal halides, carbonyls and RuO₄), all four methods put the way from the gaseous precursor to the film too far uphill, by a mean 1.6 to 1.9 eV a molecule (47% to 57% of the mean size). Their spread doesn't show this error, and how it's shared among the steps is unknown.", "A random 75 early fragments were searched again, about three times as hard and from another seed. In rev-vdW-DF2 that found a state over 0.1 eV lower (3% of a mean formation energy) in 6 of them, by at most 0.8 eV. The larger ones among them had had about 50 to 65 starts on PET-MAD, where later ones have 112."], "first_starts_that_became_something_else_on_PET-MAD": {"Ti(N(CH3)2)2Cl* + CH3CH(CH2)CH3*": 8, "Ti(CH3CH(CH2)CH3)(N(CH3)2)2* + Cl*": 6, "Ti(CH3CH(CH2)CH3)(N(CH3)2)Cl* + N(CH3)2*": 1}, "formation_energy_eV": {"reaction": "Ti(solid) + 8 CH4(g) + 2 NH3(g) + HCl(g) → Ti(CH3CH(CH2)CH3)(N(CH3)2)2Cl* + 9 H2(g)", "rev-vdW-DF2": 1.94, "r²SCAN+rVV10": 2.37, "optB88-vdW": 1.57, "RPBE": 5.8, "range": "4.23 eV, 145% of their mean size (0.80 eV without RPBE)", "signs": "agree"}, "in_rev-vdW-DF2": {"bonded": "Ti to 4 Al and 1 Ti; C to 1 Al; N to 1 Al (×2); Cl to 1 Al", "bonds_to_the_slab_Å": {"Ti1–Al(s)": [2.78, 2.88, 2.9, 2.98], "Ti1–Ti(s)": [2.79], "C2–Al(s)": [2.24], "N19–Al(s)": [1.95], "N28–Al(s)": [1.96], "Cl33–Al(s)": [2.44]}, "own_bonds_Å": {"Ti1–C2": 2.25, "C2–C5": 1.55, "C5–C7": 1.53, "C5–C11": 1.53, "Ti1–N19": 2.39, "C15–N19": 1.48, "N19–C20": 1.48, "Ti1–N28": 2.32, "C24–N28": 1.48, "N28–C29": 1.48, "Ti1–Cl33": 2.42}, "bader_charge_e": -1.78, "bader_charges_e": {"Ti1": 1.22, "C2": -0.66, "C5": 0.09, "C7": 0.02, "C11": 0.01, "C15": 0.29, "N19": -1.34, "C20": 0.3, "C24": 0.3, "N28": -1.34, "C29": 0.3, "Cl33": -0.76}, "work_function_eV": {"clean": 4.27, "with_it": 3.8}, "d_band_centre_of_the_bonded_atoms_when_clean_eV": 1.13, "largest_move_of_a_slab_atom_Å": 0.22, "poses_and_their_eV_above_it_on_the_structures_mesh": [["Ti to 4 Al and 1 Ti; C to 1 Al; N to 1 Al (×2); Cl to 1 Al", 0.0], ["Ti to 4 Al and 1 Ti; C to 1 Al; N to 1 Al (×2); Cl to 1 Al", 0.08], ["Ti to 4 Al and 1 Ti; C to 1 Al; N to 1 Al (×2); Cl to 1 Al", 0.25]], "structure_Å": "Ti1 0.00 0.00 1.61; C2 -2.10 -0.21 2.37; H3 -1.43 -0.70 3.11; H4 -1.84 0.87 2.35; C5 -3.52 -0.25 2.99; H6 -4.21 0.26 2.27; C7 -3.58 0.56 4.29; H8 -4.59 0.51 4.72; H9 -3.32 1.61 4.14; H10 -2.88 0.14 5.04; C11 -4.07 -1.65 3.21; H12 -3.48 -2.19 3.97; H13 -4.06 -2.24 2.28; H14 -5.11 -1.60 3.56; C15 -1.16 2.93 2.76; H16 -1.09 4.03 2.75; H17 -1.23 2.61 3.82; H18 -2.09 2.65 2.24; N19 0.03 2.34 2.12; C20 1.19 2.95 2.81; H21 1.28 2.59 3.84; H22 1.06 4.05 2.83; H23 2.13 2.75 2.28; C24 -0.90 -2.97 2.78; H25 -0.99 -2.67 3.84; H26 -1.86 -2.80 2.27; H27 -0.71 -4.06 2.76; N28 0.20 -2.25 2.11; C29 1.44 -2.73 2.74; H30 2.33 -2.38 2.20; H31 1.46 -3.84 2.76; H32 1.51 -2.38 3.79; Cl33 2.26 0.18 2.46; Ti(s) 0.10 0.00 -1.18; Al(s) -2.26 -0.81 0.21; Al(s) 0.08 -2.49 0.17; Al(s) 0.15 2.52 0.18; Al(s) 2.45 0.79 0.11"}, "run_times": ["a search for a fragment's poses with the learned potential PET-MAD (145 atoms): 1,522 s on 16 vCPUs (AMD EPYC).", "relaxations with a learned potential, and not DFT (145 atoms): 38 s on one shared H100.", "rev-vdW-DF2 relaxation of a slab, 5 runs (112 to 145 atoms): 58 to 885 s each on 16 vCPUs (AMD EPYC, Intel Xeon).", "rev-vdW-DF2 single point on a slab, with a search for lower electronic states, 3 runs (112 to 145 atoms): 32 to 823 s each on 16 vCPUs (AMD EPYC).", "r²SCAN+rVV10 single point on a slab, with a search for lower electronic states, 2 runs (112 to 145 atoms): 96 to 197 s each on 16 vCPUs (AMD EPYC).", "optB88-vdW single point on a slab, with a search for lower electronic states, 2 runs (112 to 145 atoms): 53 to 67 s each on 16 vCPUs (AMD EPYC).", "RPBE single point on a slab, with a search for lower electronic states, 2 runs (112 to 145 atoms): 35 to 50 s each on 16 vCPUs (AMD EPYC).", "rev-vdW-DF2 force constants of an adsorbate by finite differences in the DFT code, 6 runs (145 atoms): 736 to 3,797 s each on 16 vCPUs (AMD EPYC, Intel Xeon)."]}